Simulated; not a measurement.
{"material": "amorphous Sn₅₅In₃₉W₆ oxide", "nominal_atomic_percent": {"In": 13.61, "O": 65.1, "Sn": 19.2, "W": 2.09}, "how_its_cells_were_made": "The learned potential PET-MAD-S 1.6 cooled 6 melts of about 102 atoms (starting temperature 3500 to 3800 K) at 76 to 84 K/ps, with its pressure corrected to DFT's, to 45% of their starting temperature, and then to 300 K in a few ps. VASP, in r²SCAN+rVV10 without spin, then relaxed each glass's atoms and volume at 0 K. Springs kept the hot anions from pairing. So fast a quench leaves more disorder than a real glass has, and the composition may really crystallise or unmix.", "cells": 6, "density": {"method": "The volume that VASP's r²SCAN+rVV10 gave after the learned potential's quench.", "known_error": "It was 4% from the measured density (root mean square) in 45 oxide glasses and dense films.", "g_per_cm3": 6.63}, "thermal_conductivity": {"method": "Calculated by the harmonic theory of Allen and Feldman, in r²SCAN+rVV10 without spin, by our plane-wave PAW DFT code. That relaxed each cell's atoms again at its volume, to 0.003 eV/Å, and found its force constants by perturbation theory, at 500 eV and Γ. They were interpolated to 4×4×4 wavevectors, with the long-ranged forces of the Born charges. A mode's diffusivity sums its couplings to the others by the heat flux, and we gave that sum's delta function a Gaussian's standard deviation of 1 to 1.1 meV, which is four spacings of the lower half of the modes. The modes have Bose–Einstein statistics, and the structure is frozen at every temperature. Anharmonicity, the long free paths of sound waves, any electrons' heat and a film's interfaces are left out.", "known_error": "It usually reads low, and it failed its check on films. For about 55 bulk oxide glasses at room temperature, it gave a median 0.8 of the measured value, and 0.65 to 1.1 for eight in ten. About a quarter of those were measured as diffusivities, which we multiplied by our own heat capacities. For 19 oxide and nitride films the median was 0.8 too, but that range was 0.5 to 1.6, and it predicted the changes between one laboratory's films no better than assuming none. In–Zn and In–Ga–Zn oxides read 0.45 to 0.75, and no oxide of Hf or Zr could be checked. Other temperatures are nearly unchecked, and the cold values can be much lower still, as Si₃N₄'s was at 100 K.", "numerical_tests": "In tests on three to fourteen oxide cells each, other k-points, a higher cutoff or HSE06 moved the value at 300 K by under 2%. Twice the atoms moved Al₂O₃'s by 2%, and SiO₂'s by −1 ± 8%. VASP's force constants, with our own sum, agreed within 3% in two cells.", "at_300_k_w_per_m_k": 0.748, "its_standard_error_over_the_cells": 0.007, "by_cell_at_300_k_w_per_m_k": {"1": 0.724, "2": 0.734, "3": 0.748, "4": 0.745, "5": 0.772, "6": 0.764}, "thermal_diffusivity_at_300_k_mm2_per_s": 0.312, "by_temperature_w_per_m_k": {"100 K": 0.42, "150 K": 0.551, "200 K": 0.641, "250 K": 0.704, "300 K": 0.748, "400 K": 0.802, "500 K": 0.832, "600 K": 0.849}}, "minimum_thermal_conductivity": {"method": "Cahill and Pohl's formula, for comparison, with the speeds of sound from Voigt's averages of VASP's r²SCAN+rVV10 elastic constants. For those a learned potential proposed how the ions follow a strain.", "known_error": "For about 75 oxides and nitrides, the value at 300 K was a median 1.0 times the measured one, and 0.7 to 1.6 for eight in ten. Such cells' Young's moduli average about a fifth under the measured ones, so the speeds are probably a tenth low.", "longitudinal_and_transverse_speeds_km_per_s": [4.96, 2.52], "at_300_k_w_per_m_k": 0.9, "at_high_temperature_w_per_m_k": 1.0}, "thermodynamics": {"method": "Our harmonic sums over the same r²SCAN+rVV10 modes of our DFT code, at constant volume.", "known_error": "They weren't checked against measurements. They leave out anharmonicity, expansion, the glass transition and the configurational entropy.", "heat_capacity_j_per_g_k": {"100 K": 0.158, "150 K": 0.232, "200 K": 0.289, "250 K": 0.331, "300 K": 0.362, "400 K": 0.402, "500 K": 0.424, "600 K": 0.438}, "vibrational_entropy_at_300_k_j_per_k_and_mole_of_atoms": 20.8, "zero_point_energy_mev_per_atom": 66.3}, "vibrations": {"method": "Our sums over the same harmonic r²SCAN+rVV10 modes and Allen–Feldman diffusivities of our DFT code, with the cells pooled. A participation ratio is 1 where all atoms share a mode's energy equally.", "known_error": "They weren't checked against measurements. In four cells of various glasses, VASP's wavenumbers agreed within about 5 cm⁻¹ (root mean square). So small a cell describes the lowest band poorly, and overstates a localised mode's participation ratio.", "columns": ["per cent of the modes", "their mean diffusivity in mm²/s", "per cent of the conductivity at 300 K", "their mean participation ratio at Γ", "per cent of the infrared intensity at Γ, by the Born charges of every cell"], "by_wavenumber_per_cm": {"0 to 50": [1.8, 0.836, 6.3, 0.18, 0.2], "50 to 100": [8.6, 0.489, 17.4, 0.27, 1.1], "100 to 150": [10.6, 0.42, 18.1, 0.31, 2.1], "150 to 200": [10.0, 0.368, 14.6, 0.38, 4.2], "200 to 250": [9.2, 0.292, 10.3, 0.38, 6.4], "250 to 300": [7.5, 0.228, 6.2, 0.37, 7.7], "300 to 350": [6.4, 0.213, 4.7, 0.3, 8.4], "350 to 400": [5.8, 0.201, 3.7, 0.26, 9.5], "400 to 450": [6.1, 0.216, 3.9, 0.24, 9.6], "450 to 500": [6.1, 0.229, 3.9, 0.25, 12.3], "500 to 550": [6.0, 0.245, 3.7, 0.23, 10.0], "550 to 600": [5.2, 0.228, 2.8, 0.22, 7.2], "600 to 650": [4.7, 0.191, 1.9, 0.18, 5.6], "650 to 700": [4.3, 0.17, 1.4, 0.17, 5.9], "700 to 750": [3.8, 0.134, 0.9, 0.12, 3.8], "750 to 800": [1.9, 0.077, 0.2, 0.06, 2.1], "800 to 850": [1.1, 0.066, 0.1, 0.04, 2.3], "850 to 900": [0.4, 0.036, 0.0, 0.03, 1.1], "900 to 950": [0.3, 0.007, 0.0, 0.02, 0.4], "950 to 1000": [0.3, 0.003, 0.0, 0.03, 0.3]}}, "dielectric_response": {"method": "Perturbation theory in r²SCAN+rVV10 by our DFT code, on a shifted 2×2×2 mesh, with the ions' part from the harmonic modes at Γ. One soft mode can dominate that part in a cell, so these are medians over every cell.", "known_error": "These weren't themselves checked against measurements. In 356 oxide cells both constants were a median 2% above those of a method in VASP, whose static constant erred by about 25% against measured oxides. That one was 1.6 to 1.8 times too high for five of nine films with much La or Zr, and only 0.4 to 0.6 of the four highest measured constants, those of Nb₂O₅, SrTa₂O₆, LaLuO₃ and a bismuth borate.", "electronic_dielectric_constant": 4.28, "static_dielectric_constant": 15.3, "mean_born_charges_e": {"In": 3.42, "O": -2.09, "Sn": 4.05, "W": 5.44}}, "run_times": ["r²SCAN+rVV10 relaxation, perturbation theory with a field and Allen–Feldman sums in our DFT code, 6 runs (100 to 103 atoms): 535 to 739 s each on 16 vCPUs (AMD EPYC)."]}